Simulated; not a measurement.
{"formula": "As2O5", "space_group": "P4_12_12", "property": "point defect", "of": {"defect": "interstitial Cu"}, "method": {"name": "HSE06 supercell at one k-point, with the atoms held where r²SCAN left them after a search in PBEsol, and corrected for its size", "program": "VASP 6.6.1, with our DFT code for the band gap and the permittivities, and pydefect 0.10.1 for the correction"}, "notes": ["Charges from +3 to −1 were calculated, in a supercell of 84 atoms whose images lie 9.8 Å apart. There, at one mean-value k-point, away from Γ, VASP relaxed 15 defect structures with PBEsol, and then, with r²SCAN, the best at each charge that the defect held. A relaxation stops, often at its first step in the second functional, once it is predicted to gain under 4 meV more in the first or 8 meV in the second, and that gain is counted. One that runs out of steps may have up to 50 meV left. The size correction (after Kumagai and Oba) uses a static permittivity of 8.1 to 10.7 by axis.", "VASP then ran HSE06 on four of the defect's structures and on the perfect cell, with the atoms held. Those are the states that were stable in r²SCAN or might become so, with any other spin that lay lowest in PBEsol but that neither of the two could hold, and the hybrid hasn't tested any other charge. The valence-band top is the perfect cell's highest level, moved by r²SCAN's step from its k-point to the true top, and the gap of 3.7 eV is HSE06's by our DFT code.", "Where Cu has a partly filled d or f shell, its levels are less sure, since its structures and spins come from semilocal functionals, and a hybrid too can misplace such a shell.", "Each charge's spin was chosen at a k-point that splits degenerate levels, and in PBEsol unless another came close there, so a higher one may be the true one. Only its likeliest places were calculated, so a lower one may have been missed. Only the nearest neighbours are listed, so longer bonds may be left out.", "The remaining notes are on the crystal's structure and ground state.", "A measured crystal that otherwise matches it is reported with a distortion to a lower symmetry, which the calculated one lacks.", "The gap in r²SCAN is typically 20 to 30% too narrow, by our tests."], "caution": "Some of these results are doubtful; see the notes after them.", "structure": {"cell": {"a": 8.609, "c": 4.634}, "sites": [["As", "4a", 0.0978, 0.0978, 0], ["As", "4a", 0.7159, 0.7159, 0], ["O", "4a", 0.4444, 0.4444, 0], ["O", "8b", 0.0244, 0.7552, 0.6742], ["O", "8b", 0.1554, 0.264, 0.7692]], "relaxed_in": "r²SCAN", "starting_structure": "a measured one from the Crystallography Open Database"}, "values": {"host_band_gap_eV": 3.69, "stable_charges": [2, 1, 0], "further_charges_may_be_stable": true, "transition_levels": [{"charges": "+2/+1", "above_valence_band_eV": 1.57, "below_conduction_band_eV": 2.11}, {"charges": "+1/0", "above_valence_band_eV": null, "below_conduction_band_eV": null}]}, "ground_state": {"method": "r²SCAN", "program": "our DFT code", "energy_above_hull_meV_per_atom": 0, "magnetic_order": "none"}, "notes_on_the_results": {"notes": ["As the Fermi level rises through the gap, the defect's charge goes from +2 to +1, then 0. (+2/+1) lies 1.57 eV above the valence-band top and 2.11 eV below the conduction-band bottom. (+1/0) isn't settled: at a charge of 0, not every starting structure settled in the search for a distortion that traps its electron. It isn't known whether the defect can turn negative.", "Counting from the valence-band top, the study from r²SCAN's energies, in the same gap, has (+2/+1) at 1.56 eV; (+1/0) not settled.", "At a charge of +1, it has 4 O at 2.02 to 2.36 Å. At a charge of +2, with one unpaired electron and 81% of the atoms' spin on one Cu, it has 4 O at 1.95 to 2.08 Å.", "In HSE06 some of the charge is in a band at a charge of 0, so that state is left out.", "At a charge of +3 the run of a structure that isn't among the stable ones in r²SCAN didn't finish soundly, and is left out.", "These further numbers aren't settled. A state at a charge of 0 isn't counted, since some of the charge is in a band. If it is counted, then by HSE06's own states, at +2, +1 and 0, (+1/0) lies 0.14 eV inside the conduction band. The energy of so spread an electron depends on the cell. At its one k-point, the perfect crystal's lowest empty level lies 0.46 eV above the conduction-band bottom, and the electron gains up to 0.13 eV by exchange with itself.", "HSE06 often makes so wide a gap too narrow, by a few tenths of an eV or, in the widest, by over 2 eV, so levels may lie further from one edge or both than is given, and one just inside the true gap may be missed."], "on_the_method": {"known_error": "This sort of defect wasn't checked systematically, but donors' levels deeper than 0.1 eV were 0.3 eV from measured ones on average, and anion vacancies' 0.5 eV."}}, "run_times": {"this_property": ["Our DFT code, r²SCAN single point (28 atoms, 24 k-points): 13 s on 4 vCPUs (AMD EPYC).", "Our DFT code, HSE06 single point (28 atoms, 45 k-points): 75 s on 16 vCPUs (AMD EPYC).", "Our DFT code, r²SCAN single point with band energies (28 atoms, 64 k-points, bands at 4 k-points): 26 s on 4 vCPUs (AMD EPYC).", "Our DFT code, r²SCAN DFPT Γ-point phonons, permittivity and Born charges with their ground state (28 atoms, 54 k-points, further k-points of its own for the field's response): 1.9 min on 16 vCPUs (AMD EPYC).", "pydefect, finite-size charge corrections, 21 runs: 2 to 3 s each on 4 vCPUs, summing to 46 s.", "Its runs, timed or not, include those on the perfect crystal, and the semilocal search for the defect's structures."]}}